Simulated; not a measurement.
{"formula": "VF4", "space_group": "P2_1/c", "property": "surface energy and band edges", "of": {"face": "(2 0 -1)", "termination": "F, with F at 0.54 Å, F at 1.30 Å, V at 1.47 Å and F at 1.84 Å beneath it as cut"}, "method": {"name": "r²SCAN+U+rVV10 (U = 1 eV on V) on a slab, with HSE06 for the band edges that are marked so", "program": "dft", "known_error": "Magnets with a gap are untested, and on ten faces of other crystals ionisation energies were on average 0.8 eV too low in r²SCAN and 0.4 eV off in HSE06, and up to 1.7 and 1.1 too low. No slab in those tests had a U."}, "notes": ["The slab was started in the crystal's magnetic order, and no other was tried at the face.", "The band edges are the crystal's own, and leave out the face's states in the gap.", "Layers, chains or molecules can stay where the learned potential left them, with forces under the limit, so the outer atoms' moves are unsure.", "The moments are sizes, for each element's outermost atoms, however deep those lie. Each is within a sphere whose radius is about 0.4 of its atom's shortest bond, so a change in that bond at the face changes the value by that alone.", "The cut isn't flat, but goes round some atoms.", "The cut breaks 4.3 V–F (1.93 Å) bonds per nm², for the two new faces together.", "In the slab's middle, the orbitals that have a U started from the crystal's own filling. Near its faces they went on from a thinner slab's, which had started from that too. The free atoms were slightly shaken. The outer ions' other fillings weren't searched, and one may lie lower.", "The slab is bare and stoichiometric. A learned potential (PET-OMat) chose its cut and starting positions, from which r²SCAN+U+rVV10 relaxed it, with its middle held. A reconstruction may have been missed.", "The remaining notes are on the crystal's structure and ground state.", "In our tests on five chlorides and bromides, the gap in r²SCAN with a U was up to 1.5 eV too narrow. We have tested no fluoride, whose gap may be several eV too narrow.", "r²SCAN+U+rVV10 can choose the wrong magnetic order, or give one to a crystal that really has none.", "A U can give moments to a compound with one d electron that really has none, as it does the metal SrVO₃, and VO₂, whose ions really pair."], "caution": "Some of these results are doubtful; see the notes after them.", "structure": {"cell": {"a": 5.201, "b": 4.931, "c": 5.333, "beta": 118.1}, "sites": [["V", "2a", 0, 0, 0], ["F", "4e", 0.1055, 0.1879, 0.3516], ["F", "4e", 0.3507, 0.625, 0.6357]], "relaxed_in": "r²SCAN+U+rVV10 (U = 1 eV on V)", "starting_structure": "a measured one from the Crystallography Open Database", "slab": {"atoms": 70, "thickness_A": 18.2, "surface_cell": {"a": 4.93, "b": 9.41, "gamma": 90.0}}}, "values": {"surface_energy_J_per_m2": 0.38, "ionisation_energy_eV": 8.95, "electron_affinity_eV": 6.83, "ionisation_energy_hse06_eV": 10.43, "electron_affinity_hse06_eV": 6.41, "gap_at_face_eV": 0.98, "filled_surface_states_above_valence_top_eV": 1.14, "tensile_surface_stress_averaged_over_directions_N_per_m": -0.2, "outer_atoms_move_out_from_slab_middle_A": {"F": 0.05}, "moment_within_spheres_of_topmost_atoms_μB": {"V": 0.72}, "their_moment_within_spheres_in_the_crystal_μB": {"V": 0.75}}, "ground_state": {"method": "r²SCAN+U+rVV10", "program": "dft", "energy_above_hull_meV_per_atom": 0, "magnetic_order": "antiferromagnetic"}, "notes_on_the_results": {"notes": ["In HSE06 the crystal and the slab may have their open shells in different states, so its band edges are less sure.", "The remaining notes are on the crystal's structure and ground state.", "Its volume ends 6% smaller than in the measured structure from which it began. The calculation leaves out thermal and zero-point expansion."]}, "run_times": {"this_property": ["The learned potential PET-OMat, first guess at the structure, which DFT may not use (10 atoms): 10 s on 4 vCPUs (AMD EPYC).", "The learned potential PET-OMat, screening and relaxations of candidate slabs, 3 runs (at most 96 atoms): from 57 s (1 face) to 3.5 min (14 faces) on 16 vCPUs (Intel Xeon), summing to 6.4 min.", "r²SCAN+U+rVV10 relaxation in a fixed cell, 9 runs (spin-polarised): from 13 s (10 atoms, 90 k-points, 5 steps) to 4.6 min (70 atoms, 6 k-points, cell with vacuum, 8 steps) on 16 vCPUs (AMD EPYC), summing to 16 min.", "r²SCAN+U+rVV10 single point, 13 runs (spin-polarised): from 6 s (10 atoms, 150 k-points) to 2.1 min (70 atoms, 18 k-points, cell with vacuum) on 16 vCPUs (AMD EPYC), summing to 9.1 min.", "r²SCAN+U+rVV10 single point with band energies, 3 runs (spin-polarised, cell with vacuum): from 1.9 min (50 atoms, 20 k-points, bands at 38 k-points) to 5.1 min (110 atoms, 6 k-points, bands at 17 k-points) on 16 vCPUs (AMD EPYC), summing to 11 min.", "r²SCAN+U+rVV10 single point with band energies (10 atoms, 64 k-points, bands at 1 k-point, spin-polarised): 13 s on 4 vCPUs (AMD EPYC).", "HSE06 single point with band energies (10 atoms, 64 k-points, bands at 3 k-points, spin-polarised): 32 s on 16 vCPUs (AMD EPYC).", "HSE06 single point, 2 runs (spin-polarised, cell with vacuum): 7.7 min (30 atoms, 9 k-points) and 62 min (50 atoms, 8 k-points) on 16 vCPUs (AMD EPYC).", "HSE06 single point (70 atoms, 4 k-points, spin-polarised, cell with vacuum): 65 min on 32 vCPUs (AMD EPYC).", "Together these used 65 vCPU-hours.", "These runs were for 3 cuts of its faces together."]}}